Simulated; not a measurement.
{"formula": "TiPd3In", "space_group": "C2/m", "property": "optical response and colour of a metal", "method": {"name": "r²SCAN", "program": "dft", "known_error": "In our tests on 21 metals, its reflectance near 633 nm missed the measured one by 4 percentage points in the median, but by 19 to 28 in copper, TiN and AuAl₂, and in an earlier test by 38 in VN."}, "notes": ["The spectrum is that of independent particles, without local fields or spin–orbit coupling. The free electrons' damping isn't calculated, but taken as 0.1 eV. The transitions between bands are smeared by 0.1 eV, and their lifetimes, which would smooth peaks and dips, are left out.", "A reflectance is a flat surface's at normal incidence, and the colour is that of its mirror reflection in daylight. They and ε are means over polarisations. The film is free-standing and has that mean ε, and the sunlight is AM1.5G. The sphere is far smaller than the wavelength, and a value for a range is a mean over photon energy. The dip is the lowest clear local minimum from 390 to 750 nm, and its place is only rough.", "The lowest plasmon is taken as the first energy at which ε₁ rises through zero with an ε₂ under 2, or under 5 if that zero is sharp. The strongest peak of energy loss can lie far higher. Over 8 eV ε₁ often grazes zero, so the plasmon can be many eV wide, and another zero could have counted. Its energy hasn't been tested against measurement."], "caution": "The crystal's structure or ground state is in some doubt; see the notes after the results.", "values": {"unscreened_plasma_energy_of_free_electrons_eV": 3.06, "least_unscreened_plasma_energy_over_polarisations_eV": 2.54, "polarisation_of_plasmon_and_onset": "in the direction in which the crystal conducts best", "lowest_plasmon_eV": 10.47, "interband_onset_eV": null, "reflectance_percent": {"450 nm": 54, "550 nm": 57, "633 nm": 58, "650 nm": 59}, "permittivity_at_633_nm": {"ε1": -0.27, "ε2": 26}, "dip_in_reflectance": {"wavelength_nm": 420, "reflectance_percent": 53}, "interband_ε2": {"0.5 eV": 54, "0.75 eV": 55, "1 eV": 36, "1.25 eV": 33, "1.5 eV": 35, "2 eV": 25, "3 eV": 18, "5 eV": 7.5}, "plasmonic_quality_−ε1/ε2_at_633_nm": 0.01, "colour_CIELAB": {"L*": 80, "a*": -1, "b*": 2, "C*": 2}, "sunlight_absorbed_by_an_opaque_piece_percent": 41, "daylight_through_a_10_nm_film_percent": 18, "width_of_hyperbolic_range_eV": 0.0, "absorption_of_a_small_sphere_in_water_um2_per_um3": {"400 to 700 nm": 12, "700 to 1350 nm": 3.9}, "mean_interband_ε2_from_800_to_2500_nm": 43}, "structure": {"cell": {"a": 8.847, "b": 3.841, "c": 9.443, "beta": 92.43}, "sites": [["Ti", "4i", 0.0688, 0, 0.143], ["Pd", "4i", 0.1451, 0, 0.4364], ["Pd", "4i", 0.2528, 0, 0.7624], ["Pd", "4i", 0.3584, 0, 0.0499], ["In", "4i", 0.4397, 0, 0.3507]], "relaxed_in": "r²SCAN", "starting_structure": "a calculated one from the Alexandria database"}, "ground_state": {"method": "r²SCAN", "program": "dft", "energy_above_hull_meV_per_atom": 24, "magnetic_order": "none"}, "notes_on_the_results": {"notes": ["The free electrons' plasma energy is 3.06 eV (3.4 along b, 3.2 at 16° from a and 2.5 at 19° from c). The plasmon is given for light polarised in the direction in which the crystal conducts best. That polarisation's ε₁ first rises through zero at 0.40 eV, but with an ε₂ of 49 that is too damped to count as a plasmon. The lowest zero that is sharp, or has little loss, is the plasmon at 10.47 eV.", "Up to 8 eV, the mean ε₂ of the transitions between bands has a local peak of 64 at 0.6 eV. For light polarised in the direction in which the crystal conducts best, the ε₂ of the transitions between bands is already over 1 at 0.3 eV, the lowest energy that is looked at, so no onset is given. A clear window, in which it stays under 1 just above the plasmon, is looked for only where the plasmon lies under 5 eV.", "At 633 nm, by axis, ε is −4.7 + 26i nearly perpendicular to the ab plane, −3.2 + 24i along b and 7.1 + 27i at 6° from a. Depending on the polarisation, the reflectance runs from 56 to 60%, a contrast of 5 points by the unrounded values.", "The absorption of a small sphere of it in water has no strong, clear peak between 0.5 and 5 eV, but rises to 72 μm² per μm³ by 5 eV. The sphere's plasmon needs ε₁ near −3.5 and a small ε₂.", "From 1.45 eV to 2.61 eV, ε₁ is negative for one polarisation and positive for another, and that is the widest of several such stretches. But to count as hyperbolic it has to be larger in size than ε₂ in both, and no such range is 0.05 eV wide. Within that stretch it comes nearest at 2.00 eV, where ε is −4.9 + 25i perpendicular to the ab plane and 6.7 + 26i along a.", "The remaining notes are on the crystal's structure and ground state.", "Another structure of this formula, one from Alexandria in space group C2/c, lies 10 meV per atom below the crystal."]}, "run_times": {"this_property": ["r²SCAN single point with independent-particle optics (10 atoms, 384 k-points, 192-point k-mesh for the optics, 169 bands, k·p interpolation between the k-points): 39 s on 16 vCPUs (AMD EPYC)."]}}